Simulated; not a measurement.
{"formula": "RbBa2Ni2F11", "space_group": "I4/mmm", "property": "a calculation that gave no result", "of": {"calculation": "magnetocrystalline anisotropy", "settings": {"functional": "r2SCAN", "self-consistent": false}}, "method": {"name": "magnetocrystalline anisotropy, for the crystal as relaxed in r²SCAN+U (U = 2.4 eV on Ni)", "program": "dft"}, "notes": ["The remaining notes are on the crystal's structure and ground state.", "In our tests on five chlorides and bromides, the gap in r²SCAN with a U was up to 1.5 eV too narrow. We have tested no fluoride, whose gap may be several eV too narrow.", "r²SCAN+U can choose the wrong magnetic order, or give one to a crystal that really has none."], "structure": {"cell": {"a": 5.723, "c": 15.713}, "sites": [["Rb", "2a", 0, 0, 0], ["Ba", "4d", 0, 0.5, 0.25], ["Ni", "4e", 0, 0, 0.378], ["F", "2b", 0, 0, 0.5], ["F", "4e", 0, 0, 0.249], ["F", "16m", 0.2244, 0.2244, 0.3709]], "relaxed_in": "r²SCAN+U (U = 2.4 eV on Ni)", "starting_structure": "a calculated one, made by putting other elements into a structure from the Materials Project or the Crystallography Open Database and relaxing it with the learned potential PET-OMat"}, "ground_state": {"method": "r²SCAN+U", "program": "dft", "energy_above_hull_meV_per_atom": 13, "magnetic_order": "antiferromagnetic"}, "notes_on_the_results": {"notes": ["The anisotropy is not settled, since the spins' response to spin–orbit coupling could not be solved in second variation. Self-consistent runs, which don't need that response, weren't made."]}, "run_times": {"this_calculation": ["r²SCAN single point with force-theorem magnetic anisotropy, stopped by an error (32 atoms, 16 k-points, spin-polarised): 43 s on 16 vCPUs (Intel Xeon).", "r²SCAN single point (32 atoms, 16 k-points, spin-polarised): 97 s on 4 vCPUs (Intel Xeon).", "r²SCAN single point (32 atoms, 36 k-points, spin-polarised): 41 s on 16 vCPUs (Intel Xeon).", "pymatgen, Ewald sums of magnetic dipoles: 1 s on 4 vCPUs (Intel Xeon).", "Together these used 29 vCPU-minutes."]}}